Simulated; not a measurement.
{"title": "The residual resistivity of amorphous Ta30Al45C25", "composition, at.%": {"Ta": 30.0, "Al": 45.0, "C": 25.0}, "series": ["The residual resistivity of amorphous Ta–Al–C with Ta:Al about 2:3", "The residual resistivity of amorphous Ta–Al–C with about 25 at.% C"], "method": "The Kubo–Greenwood formula, summed by our own script on the levels and velocities of plane-wave PAW DFT in VASP 6.6.1, in r²SCAN, PBEsol and LDA, all on structures that PBEsol relaxed at 520 eV on 2×2×2 k-points. Each method has one self-consistent run on each cell, on 8 other inequivalent k-points, at 400 eV, with a Gaussian smearing of 0.1 eV and the PBE PAW datasets C, Al and Ta. The runs have no spin, and no moments were tried. A periodic cell conducts perfectly by itself, so each one's conductivity, as a mean over directions, was summed with an added scattering rate η of 0.1 to 0.5 eV (a Lorentzian's half width), and fitted to 1/(ρ + aη) + cη. The result is the cells' mean ρ, and the extrapolation is our own. The atoms are at rest, so it leaves out phonons, as well as grain boundaries, surfaces, spin–orbit coupling and localisation beyond the cell.", "structures found by": "Three glasses of 140 atoms in a cube were quenched on the learned potential PET-MAD-XS, which has no spin, with every mass set to 40 u. Each random packing was held at 4200 K for 4 ps, cooled to 1260 K at a fixed volume, in 20 ps, and then further at zero pressure. The learned potential PET-MAD relaxed its atoms, and PBEsol then relaxed those and its volume. That is a far faster quench than any real one, and a deposited film may be less dense, differently ordered, partly crystalline or of several phases.", "our tests": "We haven't tested the size of the glass's cell, or the speed of its quench.", "lab check": "This method missed its lab check on glasses. r²SCAN (or PBEsol, for one with moments) was off by a factor of 1.5 on average, where our limit for passing is 1.35, against the measured resistivities of 14 amorphous alloys of transition metals with Si, Al or N. It was too low for 12 of them, and sevenfold too low for the richest in Si. It also put two of Ti with Si in the wrong order, among three pairs that differ only in composition. All were of two elements, only one had N, and none had Cu, Ru, Rh, Ir, B, C, O or two transition metals.", "results": {"r²SCAN": {"the residual resistivity, in µΩ·cm": 187, "the same from each cell alone, µΩ·cm": [191, 190, 181], "the same from η of 0.2 to 0.6 eV, µΩ·cm": 187, "states at the Fermi level, per eV and atom": 0.36}, "PBEsol": {"the residual resistivity, in µΩ·cm": 179, "the same from each cell alone, µΩ·cm": [181, 181, 175], "the same from η of 0.2 to 0.6 eV, µΩ·cm": 178, "states at the Fermi level, per eV and atom": 0.39}, "LDA": {"the residual resistivity, in µΩ·cm": 178, "the same from each cell alone, µΩ·cm": [180, 180, 174], "the same from η of 0.2 to 0.6 eV, µΩ·cm": 177, "states at the Fermi level, per eV and atom": 0.39}}, "the methods' range, as % of their mean": 5, "each element's rough share of the states at the Fermi level within the atoms' spheres, in r²SCAN, %": {"Ta": 79, "Al": 12, "C": 9}, "the relaxed cells, in PBEsol": {"density, g/cm³": 8.14, "shortest and typical distance from an atom of the first element to the nearest of the second, Å": {"C–C": [1.46, 2.88], "C–Ta": [2.02, 2.13], "C–Al": [1.94, 2.05], "Ta–Ta": [2.73, 2.92], "Ta–Al": [2.57, 2.74], "Al–Al": [2.47, 2.64]}}, "the first cell": {"vectors, Å": [[12.581, 0.0, 0.0], [0.0, 12.581, 0.0], [0.0, 0.0, 12.581]], "atoms, Å": [["C", 7.15, 6.91, 4.88], ["C", 5.77, 4.38, 6.0], ["C", 7.67, 7.78, 7.52], ["C", 3.19, 2.82, 9.39], ["C", 11.66, 4.24, 4.2], ["C", 0.55, 8.85, 11.79], ["C", 4.45, 8.11, 4.67], ["C", 12.49, 2.81, 6.72], ["C", 2.51, 0.31, 3.22], ["C", 6.74, 3.2, 9.66], ["C", 6.16, 1.51, 11.62], ["C", 1.89, 7.84, 6.99], ["C", 8.7, 4.5, 4.89], ["C", 3.75, 1.59, 5.64], ["C", 4.76, 9.37, 7.67], ["C", 4.5, 8.73, 10.3], ["C", 4.53, 5.19, 10.97], ["C", 7.46, 10.43, 12.24], ["C", 3.5, 1.72, 12.08], ["C", 0.77, 1.32, 9.49], ["C", 9.63, 4.9, 7.35], ["C", 2.07, 3.41, 4.47], ["C", 1.57, 10.91, 6.47], ["C", 5.66, 2.21, 3.04], ["C", 1.97, 6.62, 9.92], ["C", 2.19, 10.8, 10.21], ["C", 2.17, 4.89, 7.2], ["C", 7.15, 7.07, 10.54], ["C", 1.93, 9.72, 9.26], ["C", 3.62, 11.99, 7.78], ["C", 1.07, 2.74, 0.65], ["C", 11.51, 1.84, 2.9], ["C", 6.02, 1.2, 7.57], ["C", 8.49, 12.48, 10.72], ["C", 2.77, 10.09, 4.19], ["Al", 6.75, 8.31, 3.52], ["Al", 8.4, 0.97, 4.61], ["Al", 1.57, 1.79, 5.77], ["Al", 2.8, 5.1, 3.59], ["Al", 10.95, 8.2, 4.36], ["Al", 12.15, 0.28, 10.73], ["Al", 10.16, 0.34, 2.78], ["Al", 7.38, 10.91, 9.92], ["Al", 0.22, 6.95, 11.3], ["Al", 2.87, 3.74, 1.09], ["Al", 2.97, 6.49, 5.99], ["Al", 9.2, 10.97, 0.9], ["Al", 6.68, 10.02, 1.55], ["Al", 11.34, 5.32, 2.41], ["Al", 0.13, 11.64, 0.64], ["Al", 8.59, 6.73, 9.03], ["Al", 9.16, 8.55, 2.04], ["Al", 10.96, 7.71, 7.36], ["Al", 7.04, 7.01, 1.24], ["Al", 5.71, 1.13, 5.54], ["Al", 8.55, 6.16, 3.57], ["Al", 4.6, 11.8, 1.31], ["Al", 11.45, 4.3, 7.92], ["Al", 9.93, 0.1, 6.53], ["Al", 6.44, 12.49, 3.0], ["Al", 9.41, 0.95, 9.27], ["Al", 10.58, 10.13, 6.09], ["Al", 7.46, 12.3, 7.32], ["Al", 8.2, 5.66, 11.67], ["Al", 6.31, 3.22, 7.61], ["Al", 7.75, 4.42, 1.68], ["Al", 10.0, 3.71, 0.53], ["Al", 12.54, 12.18, 6.12], ["Al", 10.89, 2.91, 10.68], ["Al", 9.14, 2.98, 6.37], ["Al", 4.64, 0.17, 11.14], ["Al", 5.18, 4.18, 2.62], ["Al", 9.59, 0.93, 12.24], ["Al", 5.18, 11.13, 6.64], ["Al", 11.44, 10.46, 2.6], ["Al", 5.14, 5.88, 7.43], ["Al", 4.36, 6.55, 1.72], ["Al", 4.05, 9.07, 1.14], ["Al", 5.61, 4.68, 0.07], ["Al", 10.74, 5.52, 10.28], ["Al", 0.71, 10.07, 4.6], ["Al", 1.4, 6.14, 1.65], ["Al", 0.68, 4.68, 10.13], ["Al", 10.6, 8.27, 10.03], ["Al", 9.88, 10.94, 10.82], ["Al", 11.2, 11.26, 8.48], ["Al", 0.15, 10.17, 10.31], ["Al", 8.82, 9.48, 8.13], ["Al", 7.43, 10.6, 5.11], ["Al", 7.9, 1.83, 1.94], ["Al", 1.28, 8.97, 1.05], ["Al", 11.88, 7.78, 2.11], ["Al", 11.95, 1.63, 0.9], ["Al", 4.14, 10.65, 9.19], ["Al", 2.74, 5.8, 11.78], ["Al", 0.6, 7.36, 5.31], ["Al", 2.65, 11.19, 12.15], ["Al", 10.38, 6.71, 0.12], ["Ta", 0.61, 9.44, 7.56], ["Ta", 5.39, 10.21, 11.6], ["Ta", 0.83, 6.33, 8.03], ["Ta", 3.15, 9.32, 6.1], ["Ta", 2.89, 12.13, 5.26], ["Ta", 11.71, 1.44, 8.11], ["Ta", 3.33, 4.96, 9.12], ["Ta", 5.26, 5.99, 4.59], ["Ta", 0.29, 0.2, 3.42], ["Ta", 3.94, 1.45, 7.79], ["Ta", 11.21, 9.3, 12.56], ["Ta", 5.2, 7.21, 11.63], ["Ta", 7.63, 5.51, 6.54], ["Ta", 2.29, 10.97, 2.42], ["Ta", 8.81, 3.85, 8.99], ["Ta", 0.67, 4.44, 5.66], ["Ta", 7.66, 3.01, 11.72], ["Ta", 9.78, 3.35, 3.39], ["Ta", 6.8, 1.1, 9.6], ["Ta", 12.56, 4.4, 0.01], ["Ta", 1.74, 2.35, 11.05], ["Ta", 1.62, 12.09, 8.44], ["Ta", 7.08, 12.5, 0.01], ["Ta", 6.97, 3.36, 4.45], ["Ta", 2.75, 7.99, 3.45], ["Ta", 6.29, 8.5, 9.12], ["Ta", 2.27, 1.04, 1.15], ["Ta", 4.74, 2.93, 10.75], ["Ta", 1.47, 3.02, 8.22], ["Ta", 8.7, 8.12, 5.66], ["Ta", 11.42, 2.0, 5.11], ["Ta", 3.51, 2.1, 3.54], ["Ta", 5.18, 2.0, 0.94], ["Ta", 10.48, 5.56, 5.54], ["Ta", 0.58, 3.26, 2.89], ["Ta", 3.37, 7.91, 8.61], ["Ta", 3.62, 3.82, 6.02], ["Ta", 2.53, 8.57, 11.15], ["Ta", 8.17, 8.54, 11.77], ["Ta", 5.93, 8.32, 6.2], ["Ta", 4.88, 10.22, 3.84], ["Ta", 6.33, 5.25, 9.77]]}, "notes_on_the_results": {"doubts": ["Up to 2 of a cell's light atoms ended within 1.6 Å of another, and so are bonded to each other."]}, "run_times": ["melting and quenching, on the learned potential PET-MAD-XS, 3 runs (140 atoms): 1,120 to 1,249 s each on 4 vCPUs (AMD EPYC).", "relaxations with the learned potential PET-MAD, and not DFT, 3 runs (140 atoms): 40 to 49 s each on 4 vCPUs (AMD EPYC).", "PBEsol relaxation, in VASP, 5 runs (140 atoms): 178 to 1,519 s each on 32 vCPUs (AMD EPYC, Intel Xeon).", "r²SCAN single point with optical matrix elements, in VASP, 3 runs (140 atoms): 484 to 706 s each on 32 vCPUs (AMD EPYC).", "PBEsol single point with optical matrix elements, in VASP, 3 runs (140 atoms): 321 to 467 s each on 32 vCPUs (AMD EPYC, Intel Xeon).", "LDA single point with optical matrix elements, in VASP, 3 runs (140 atoms): 490 to 610 s each on 32 vCPUs (AMD EPYC)."]}